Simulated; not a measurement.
{"formula": "ZnGeP2", "space_group": "I-42d", "property": "the elastic constants, and the bulk, shear and Young's moduli, in a hybrid", "method": {"name": "small strains in a hybrid, starting from the crystal as relaxed in PBE0", "program": "dft", "run_in": "PBE0", "as_run": ["The DFT code strained the relaxed crystal in PBE0. Its stresses are corrected for a coarse k-mesh by runs of r²SCAN."], "in_general": "The crystal is strained slightly along each independent direction, in the hybrid that relaxed it and its own magnetic order. Each cell's atoms are relaxed on a coarse k-mesh, and r²SCAN's change of stress on a fine one corrects for that, except in a magnetic or correlated insulator, or where a strain nearly closes r²SCAN's gap. The moduli are Hill's means at 0 K. The DFT code relaxes the crystal and each strained cell's atoms, and gives the stresses. Our own scripts combine them and fit the constants."}, "notes": ["The DFT code strained the relaxed crystal in PBE0. Its stresses are corrected for a coarse k-mesh by runs of r²SCAN."], "structure": {"cell": {"a": 5.47, "c": 10.725}, "sites": [["Zn", "4a", 0, 0, 0], ["Ge", "4b", 0, 0, 0.5], ["P", "8d", 0.2574, 0.25, 0.125]], "relaxed_in": "PBE0", "starting_structure": "a measured one from the Crystallography Open Database"}, "values": {"bulk_modulus_in_GPa": 85, "shear_modulus_in_GPa": 54, "Young's_modulus_in_GPa": 134}, "notes_on_the_results": {"notes": ["Elastic constants in GPa (atoms relaxed under strains of about 1%, x along a and y in the plane of a and b): C₁₁ = 135, C₁₂ = 57.3, C₁₃ = 60.4, C₃₃ = 135, C₄₄ = 69.7, C₆₆ = 67.9.", "A polycrystal, by Hill's mean: bulk modulus 84.5 GPa, shear modulus 54.3 GPa, Young's modulus 134 GPa, Poisson's ratio 0.24.", "Held at the hybrid's lattice and not its own, and with its atoms relaxed, r²SCAN gives a bulk modulus of 81.3 GPa and a shear modulus of 54.8 GPa."]}, "run_times": {"this_calculation": ["r²SCAN relaxation in a fixed cell for the elastic constants, 3 runs (8 atoms, 147 k-points): from 16 s (3 steps) to 33 s (5 steps) on 4 vCPUs (AMD EPYC), summing to 80 s.", "r²SCAN relaxation in a fixed cell for the elastic constants, 2 runs (8 atoms, 147 k-points, 4 steps): 9 to 16 s each on 16 vCPUs (AMD EPYC).", "PBE0 relaxation in a fixed cell for the elastic constants, 4 runs (8 atoms, 32 k-points): from 56 s to 2.4 min (both of those: 3 steps) on 16 vCPUs, summing to 6.5 min.", "r²SCAN single point for the elastic constants, 8 runs (8 atoms): from 4 s (32 k-points) to 8 s (147 k-points) on 4 vCPUs (AMD EPYC), summing to 46 s.", "Together these used 2.0 vCPU-hours."]}}